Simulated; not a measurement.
{"formula": "SrBi2O4", "space_group": "R-3m", "property": "phonon spectrum", "method": {"name": "harmonic phonons by finite displacements in r²SCAN+rVV10", "program": "Our DFT code for the forces and phonopy 4.13 for the interpolation, with our own scripts for the force constants and sums", "known_error": "In our tests of r²SCAN, 11 of 136 crystals with a measured structure had an imaginary mode, and in 7 crystals whose lowest mode was at 20i to 73i cm⁻¹, VASP's lay within 9 cm⁻¹ of it."}, "notes": ["The force constants are from frozen waves at 8 distinct wavevectors, on a superlattice that is at least 15 Å across.", "The LO–TO splitting is from Born charges and ε∞ found by perturbation theory in our DFT code with r²SCAN.", "The zone's boundary is listed only where a wave doubles the cell.", "A negative frequency is an imaginary one.", "Wavevectors q are in the reciprocal axes of the conventional cell.", "The vibrations are calculated without spin–orbit coupling, which can shift them with such heavy atoms.", "The remaining notes are on the crystal's structure and ground state.", "Without spin–orbit coupling, a wide gap in r²SCAN+rVV10 of an oxide of Bi is typically within about 10% of the measured edge of absorption."], "caution": "Some of these results are doubtful; see the notes after them.", "structure": {"cell": {"a": 3.966, "c": 29.43}, "sites": [["Sr", "3a", 0, 0, 0], ["Bi", "6c", 0, 0, 0.2275], ["O", "6c", 0, 0, 0.1041], ["O", "6c", 0, 0, 0.2957]], "relaxed_in": "r²SCAN+rVV10", "starting_structure": "a calculated one from the Alexandria database"}, "values": {"has_imaginary_modes": true, "most_imaginary_frequency_cm-1": -67, "most_imaginary_at": "q = (1/4, 1/4, 3/2)", "highest_frequency_cm-1": 697, "optical_frequencies_at_gamma_cm-1": [43, 43, 74, 96, 96, 131, 223, 242, 273, 273, 292, 292, 343, 343, 345, 345, 617, 696], "frequencies_at_zone_boundary_cm-1": {"q = (0, 1/2, 1)": [-23, 40, 58, 76, 82, 125, 132, 135, 171, 172, 175, 175, 194, 295, 297, 324, 377, 419, 432, 622, 627], "q = (0, 0, 3/2)": [-6, -6, 32, 44, 44, 68, 96, 96, 161, 233, 250, 274, 274, 292, 292, 342, 342, 346, 346, 695, 697], "q = (1/2, 0, 1/2)": [14, 30, 64, 79, 82, 125, 132, 136, 167, 171, 175, 176, 199, 295, 297, 325, 376, 423, 426, 624, 626]}, "dispersion_cm-1": {"(ζ, 0, 0)": {"ζ = 0": [0, 0, 0, 43, 43, 74, 96, 96, 131, 223, 242, 273, 292, 292, 295, 343, 343, 345, 485, 617, 696], "ζ = 3/8*": [23, 38, 65, 70, 82, 120, 125, 126, 168, 176, 197, 200, 210, 294, 300, 322, 365, 414, 446, 616, 641], "ζ = 3/4": [21, 44, 51, 55, 95, 101, 103, 111, 149, 185, 204, 258, 266, 298, 308, 313, 345, 414, 441, 627, 660], "ζ = 9/8*": [4, 30, 44, 47, 63, 70, 100, 117, 129, 203, 223, 273, 289, 302, 319, 326, 334, 375, 415, 655, 684], "ζ = 3/2": [-23, 40, 58, 76, 82, 125, 132, 135, 171, 172, 175, 175, 194, 295, 297, 324, 377, 419, 432, 622, 627]}, "(ζ, ζ, 0)": {"ζ = 0": [0, 0, 0, 43, 43, 74, 96, 96, 131, 223, 242, 273, 292, 292, 295, 343, 343, 345, 485, 617, 696], "ζ = 1/6*": [37, 54, 57, 60, 91, 104, 106, 122, 153, 181, 200, 243, 252, 292, 304, 320, 351, 408, 454, 613, 656], "ζ = 1/4": [-58, -54, 59, 77, 82, 120, 121, 132, 134, 151, 166, 179, 181, 301, 308, 324, 369, 430, 446, 617, 632], "ζ = 1/3*": [-151, -151, 37, 87, 87, 109, 113, 123, 124, 165, 168, 169, 172, 312, 312, 319, 373, 445, 445, 622, 622], "ζ = 1/2": [-23, 40, 58, 76, 82, 125, 132, 135, 171, 172, 175, 175, 194, 295, 297, 324, 377, 419, 432, 622, 627]}, "(0, 0, ζ)": {"ζ = 0": [0, 0, 0, 43, 43, 74, 96, 96, 170, 223, 254, 273, 273, 292, 292, 343, 343, 345, 345, 696, 696], "ζ = 3/8*": [-3, -3, 11, 43, 43, 73, 96, 96, 168, 225, 254, 273, 273, 292, 292, 343, 343, 345, 345, 695, 696], "ζ = 3/4*": [-5, -5, 22, 44, 44, 71, 96, 96, 165, 228, 252, 273, 273, 292, 292, 343, 343, 346, 346, 695, 697], "ζ = 9/8*": [-6, -6, 29, 44, 44, 69, 96, 96, 162, 231, 251, 273, 273, 292, 292, 343, 343, 346, 346, 695, 697], "ζ = 3/2": [-6, -6, 32, 44, 44, 68, 96, 96, 161, 233, 250, 274, 274, 292, 292, 342, 342, 346, 346, 695, 697]}}, "density_of_states": {"bin_width_cm-1": 40, "percent_of_modes": [5, 12, 12, 11, 13, 3, 2, 11, 6, 4, 6, 3, 0, 0, 0, 7, 2, 0], "percent_imaginary": 3.1}, "mean_frequency_cm-1": null, "zero_point_energy_meV_per_atom": null, "vibrational_entropy_J_per_K_mol_atoms": null, "isochoric_heat_capacity_J_per_K_mol_atoms": null}, "ground_state": {"method": "r²SCAN+rVV10", "program": "our DFT code", "energy_above_hull_meV_per_atom": 72, "magnetic_order": "none"}, "notes_on_the_results": {"notes": ["There are imaginary modes at 4 of the 8 wavevectors that were calculated. The lowest calculated mode is 67i cm⁻¹ at q = (1/4, 1/4, 3/2). It has 68% of its kinetic energy on O and 27% on Bi, and moves the atoms mostly perpendicular to c. O moves furthest. So the crystal would distort at 0 K, unless zero-point motion prevents it. Heat can make such a structure stable, which harmonic phonons can't show. The interpolation between the waves goes down to 151i cm⁻¹, which may be its own error.", "The optical frequencies at Γ are without the shift of the longitudinal modes, which takes none above the highest.", "The sums over the modes don't count as values, since they need every mode to be real. With every imaginary mode, which is 3.1% of all, taken as a real one of the same size, the sums over the zone give a mean frequency of 238 cm⁻¹, a zero-point energy of 44.3 meV per atom, and at 298 K an entropy of 31.5 and a heat capacity of 21.6 J/(K·mol of atoms). The lowest gap in the spectrum runs from 485 to 613 cm⁻¹.", "The dispersion's lines are in the reciprocal axes of the conventional cell, and run from Γ up to the wave that doubles the primitive cell. A point with * is interpolated, which is least sure for the lowest branches, and can make a real mode imaginary. At ζ = 0 the longitudinal modes have their shift for that direction. A mode with * that lies below the lowest calculated one may be the interpolation's own error. Here the interpolation may well make the lowest modes too soft.", "The remaining notes are on the crystal's structure and ground state.", "The crystal lies 72 meV per atom above another structure of this formula, one from the Materials Project in space group C2/m."]}, "run_times": {"this_property": ["Our DFT code, r²SCAN+rVV10 single point, 9 runs (7 atoms, 128 k-points): 9 to 15 s each on 4 vCPUs (AMD EPYC), summing to 2.1 min.", "Our DFT code, r²SCAN+rVV10 single point, 46 runs: from 8 s (14 atoms, 64 k-points) to 22 s (28 atoms, 32 k-points) on 16 vCPUs, summing to 11 min.", "Our DFT code, r²SCAN DFPT permittivity and Born charges with their ground state (7 atoms, 121 k-points, further k-points of its own for the field's response): 16 s on 4 vCPUs (AMD EPYC).", "phonopy, phonon spectrum and thermal properties from given force constants (7 atoms): 3 s on 4 vCPUs (AMD EPYC).", "phonopy, phonon density of states from given force constants (7 atoms): 2 s on 4 vCPUs (AMD EPYC).", "phonopy, phonon dispersion from given force constants (7 atoms): 2 s on 4 vCPUs (AMD EPYC).", "Together these used 3.2 vCPU-hours."]}}